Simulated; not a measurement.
{"formula": "MoOCl2", "space_group": "C2/m", "property": "relaxed structure and ground state", "method": {"name": "PBE", "program": "dft", "in_general": "The crystal is relaxed with density functional theory in a plane-wave PAW code, using PBE, a GGA functional, with spin. DFT starts from a learned potential's guess (PET-MAD or PET-OMat) where that lies near the starting structure, and from the starting structure too where the guess goes far. A few collinear magnetic orders are tried wherever a moment survives, and the relaxation keeps the starting symmetry unless such an order lowers it. All this is at 0 K, for perfectly ordered crystals, without zero-point energy, spin–orbit coupling, a Hubbard U or long-range dispersion forces."}, "structure": {"cell": {"a": 15.287, "b": 3.781, "c": 6.57, "beta": 106.83}, "sites": [["Mo", "4i", 0, 0, 0.2123], ["O", "4i", 0.5, 0, 0.2177], ["Cl", "4i", 0.1114, 0, 0.5751], ["Cl", "4i", 0.1333, 0, 0.0898]], "relaxed_in": "PBE", "starting_structure": "a calculated one from the Open Quantum Materials Database", "before_relaxation": {"space_group": "C2/m", "cell": {"a": 13.663, "b": 3.795, "c": 6.541, "beta": 105.26}, "sites": [["Mo", "4i", 0, 0, 0.2125], ["O", "4i", 0.4999, 0, 0.2186], ["Cl", "4i", 0.1245, 0, 0.5682], ["Cl", "4i", 0.1484, 0, 0.0819]]}}, "values": {"volume_Å3_per_atom": 22.71, "density_g_per_cm3": 3.34, "formation_energy_eV_per_atom": -1.362, "band_gap_eV": 0.0, "magnetic_order": "none"}, "notes_on_the_results": {"notes": ["Relaxed MoOCl₂: space group C2/m, 8 atoms in the primitive cell, 22.71 Å³ per atom, 3.34 g/cm³", "Neighbours: Mo has 2 O at 1.89 Å (178° apart), 4 Cl (2 at 2.40 and 2 at 2.50 Å) and 1 Mo at 2.79 Å [MoO₂Cl₄ octahedron, angles 82 to 109°]. O has 2 Mo at 1.89 Å (178° apart). Cl1 has 2 Mo at 2.50 Å (98° apart). Cl2 has 2 Mo at 2.40 Å (71° apart).", "The strongest bonds, judged by their lengths, form layers, and the shortest contact between those is Cl–Cl at 4.32 Å.", "Formation energy: −1.362 eV per atom, from bcc Mo (space group Im-3m), O₂ molecules and Cl₂ molecules.", "Magnetism: no moments. No lower state came from starting with parallel or opposed spins.", "Band gap (PBE): none, so it is a metal. The density of states at the Fermi level, averaged over about 0.1 eV, is 0.44 per eV per atom."]}, "run_times": {"this_calculation": ["The learned potential PET-MAD, first guess at the structure, which DFT may not use (8 atoms): 11 s on 4 vCPUs (AMD EPYC).", "PBE single point, 9 runs: from 5 s (8 atoms, 120 k-points, light settings) to 59 s (8 atoms, 120 k-points, spin-polarised, light settings) on 4 vCPUs (Intel Xeon), summing to 3.0 min.", "PBE single point, 3 runs (16 atoms, 60 k-points, spin-polarised, light settings): 5 to 11 s each on 16 vCPUs, summing to 22 s.", "PBE relaxation, 4 runs (8 atoms): from 13 s (225 k-points, 5 steps) to 2.5 min (240 k-points, spin-polarised, 31 steps) on 16 vCPUs, summing to 5.8 min.", "PBE single point with band energies (8 atoms, 270 k-points, bands at 348 k-points): 11 s on 16 vCPUs (AMD EPYC).", "Together these used 1.9 vCPU-hours."]}}